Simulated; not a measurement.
{"formula": "LiHoSn", "space_group": "P6_3mc", "property": "electric field gradients and quadrupole couplings", "method": {"name": "r²SCAN", "program": "our DFT code", "known_error": "In our tests on 74 crystals, 83 quadrupole couplings of various elements lay typically 10% from the measured ones, and within 25% four times in five, though small ones can be far off."}, "notes": ["The gradients are for atoms at rest. Vzz is the tensor's principal value of largest size. A coupling is the size of eQVzz/h, for the isotope's tabulated quadrupole moment Q (Stone, IAEA, INDC(NDS)-0833, 2021). A site's number counts its element's sites in the structure's order.", "Spin–orbit coupling is left out, which can move the gradients at and beside Sn. In our tests it moved some heavy elements' by next to nothing, and Bi's in Bi₂Se₃ by over half.", "In our tests on five metals of lanthanides with 4f in the core, each relaxed in both codes, our DFT code's and VASP's gradients at atoms other than the lanthanide and Pt differed by up to a quarter, and small ones and their asymmetries by more.", "Any hyperfine field from the 4f moments of Ho is left out.", "The remaining notes are on the crystal's structure and ground state.", "Ho is calculated as trivalent, with its 4f electrons held in the core, so their moment and levels are left out. Its PAW file is pslibrary's, regenerated with an added f projector that was set by agreement with VASP.", "The ground state's values with spin–orbit coupling are our DFT code's without it, plus the changes that VASP finds in r²SCAN, since our DFT code can't add it with our PAW files that hold 4f electrons in the core."], "caution": "Some of these results are doubtful; see the notes after them.", "values": {"sites": {"Li1": {"Vzz_1e21_V_per_m2": 0.07, "asymmetry": 0.0, "Vzz_axis": "along c (towards a neighbouring Sn)", "isotope": "7Li", "quadrupole_coupling_size_MHz": 0.067, "highest_NQR_line_MHz": 0.034}, "Li2": {"Vzz_1e21_V_per_m2": 0.1, "asymmetry": 0.0, "Vzz_axis": "along c", "isotope": "7Li", "quadrupole_coupling_size_MHz": 0.093, "highest_NQR_line_MHz": 0.046}, "Ho1": {"Vzz_1e21_V_per_m2": null}, "Ho2": {"Vzz_1e21_V_per_m2": null}, "Sn1": {"Vzz_1e21_V_per_m2": 3.35, "asymmetry": 0.0}, "Sn2": {"Vzz_1e21_V_per_m2": 5.72, "asymmetry": 0.23}}}, "structure": {"cell": {"a": 9.292, "c": 7.298}, "sites": [["Li", "2b", "1/3", "2/3", 0], ["Li", "6c", 0.1668, 0.8332, 0.3822], ["Ho", "2a", 0, 0, 0.1733], ["Ho", "6c", 0.4883, 0.5117, 0.6794], ["Sn", "2b", "1/3", "2/3", 0.4143], ["Sn", "6c", 0.1667, 0.8333, 0.9431]], "relaxed_in": "r²SCAN", "starting_structure": "a calculated one from the Materials Project"}, "ground_state": {"method": "r²SCAN", "program": "our DFT code", "energy_above_hull_meV_per_atom": 0, "magnetic_order_without_4f_moments": "none"}, "notes_on_the_results": {"notes": ["In 10²¹ V/m², Vzz comes out as −9.1 (asymmetry 0.00) at Ho1 and −8.88 (asymmetry 0.04) at Ho2. That isn't given as a value, since the 4f electrons are frozen as a round shell, which leaves out their own gradient.", "At Sn1 and Sn2, a coarser mesh of k-points may change the gradient by up to a quarter, or by 0.04 × 10²¹ V/m² where it is small."]}, "run_times": {"this_property": ["Our DFT code, r²SCAN single point with electric field gradients, 2 runs (24 atoms): 24 s (189 k-points) and 32 s (441 k-points) on 16 vCPUs (AMD EPYC)."]}}